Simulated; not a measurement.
{"formula": "InSeI", "space_group": "P3m1", "property": "Bader charges", "method": {"name": "r²SCAN+rVV10, with Bader's analysis of the density", "program": "our DFT code", "known_error": "In our tests on over 100 crystals, our DFT code's and VASP's mean charges of an element differed by 0.01 e in the median, and by about 0.3 e at most, in perchlorates, where our DFT code's match a calculation with all the electrons."}, "notes": ["A Bader charge is not an oxidation state: in a salt it's usually smaller, and in an alloy it also counts how the atoms share the space.", "Our own script averages the atoms' charges, and gives any maximum of the density on a bond between two like atoms of a non-metal or metalloid to those atoms.", "The values leave out spin–orbit coupling.", "The remaining notes are on the crystal's structure and ground state.", "The gap in r²SCAN+rVV10 is typically 20 to 30% too narrow, by our tests.", "With spin–orbit coupling a gap in r²SCAN+rVV10 is usually too narrow, so it needn't be nearer the real one than the gap without."], "values": {"mean_charges_e": {"In": 1.21, "Se": -0.75, "I": -0.46}, "mean_basin_volumes_Å3": {"In": 17.7, "Se": 33.9, "I": 41.6}}, "structure": {"cell": {"a": 4.036, "c": 6.605}, "sites": [["In", "1a", 0, 0, 0], ["Se", "1b", "1/3", "2/3", 0.1966], ["I", "1c", "2/3", "1/3", 0.6937]], "relaxed_in": "r²SCAN+rVV10", "starting_structure": "a calculated one from the Alexandria database"}, "ground_state": {"method": "r²SCAN+rVV10", "program": "our DFT code", "energy_above_hull_meV_per_atom": 0, "magnetic_order": "none"}, "run_times": {"this_property": ["Our DFT code, r²SCAN+rVV10 single point with Bader charges (3 atoms, 450 k-points): 11 s on 4 vCPUs (Intel Xeon)."]}}